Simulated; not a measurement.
{"formula": "Na2ZnU2(C2O4)6·4H2O", "space_group": "P-1", "property": "band gap", "method": {"name": "HSE06, without phonons or spin–orbit coupling", "program": "dft", "known_error": "We have no test on such magnets, and in our tests on four magnetic dioxides of actinides HSE06 missed the measured gap by 0.3 eV on average."}, "notes": ["Spin–orbit coupling, which is left out, splits a partly filled f shell, and may change this gap markedly.", "Coordinates of k are in the reciprocal axes of the conventional cell.", "The remaining notes are on the crystal's structure and ground state.", "The ground state's moments on uranium are the spins alone, without the orbital moments that spin–orbit coupling brings. The real moments on uranium, and their order, may be quite different, or they may vanish.", "r²SCAN+U can choose the wrong magnetic order, or give one to a crystal that really has none."], "caution": "The crystal's structure or ground state is in some doubt; see the notes after the results.", "structure": {"cell": {"a": 6.456, "b": 7.834, "c": 12.825, "alpha": 76.09, "beta": 85.01, "gamma": 68.29}, "sites": [["Na", "2i", 0.2531, 0.8319, 0.2889], ["Zn", "1a", 0, 0, 0], ["U", "2i", 0.2635, 0.3349, 0.3026], ["H", "2i", 0.1547, 0.1967, 0.8302], ["H", "2i", 0.2514, 0.9865, 0.8184], ["H", "2i", 0.3174, 0.054, 0.0986], ["H", "2i", 0.4178, 0.8497, 0.076], ["C", "2i", 0.0251, 0.5907, 0.4786], ["C", "2i", 0.1889, 0.7567, 0.727], ["C", "2i", 0.195, 0.5917, 0.0588], ["C", "2i", 0.2835, 0.5499, 0.7202], ["C", "2i", 0.3065, 0.3887, 0.0416], ["C", "2i", 0.4729, 0.9307, 0.4752], ["O", "2i", 0.0188, 0.1651, 0.2717], ["O", "2i", 0.0428, 0.2857, 0.4679], ["O", "2i", 0.1327, 0.5993, 0.3921], ["O", "2i", 0.1329, 0.7267, 0.9799], ["O", "2i", 0.1467, 0.4703, 0.7237], ["O", "2i", 0.1747, 0.6023, 0.1563], ["O", "2i", 0.2039, 0.0669, 0.8705], ["O", "2i", 0.2836, 0.941, 0.1009], ["O", "2i", 0.3261, 0.2627, 0.1292], ["O", "2i", 0.3284, 0.8319, 0.7316], ["O", "2i", 0.3666, 0.3602, 0.952], ["O", "2i", 0.388, 0.9958, 0.3824], ["O", "2i", 0.485, 0.233, 0.4705], ["O", "2i", 0.4912, 0.4777, 0.712]], "relaxed_in": "r²SCAN+U (U = 1 eV on uranium)", "starting_structure": "a measured one from the Crystallography Open Database"}, "values": {"band_gap_eV": 3.33, "gap_type": "direct", "valence_top_at": "zone-boundary point k = (0.5, 0, −0.5)", "conduction_bottom_at": "zone-boundary point k = (0.5, 0, −0.5)", "least_direct_gap_eV": 3.33, "band_gap_with_spin_orbit_eV": null, "sizes_of_the_largest_moments_within_atomic_spheres_μB": {"U": 1.75}}, "ground_state": {"method": "r²SCAN+U", "program": "dft", "energy_above_hull_meV_per_atom": 46, "band_gap_eV": 1.82, "band_gap_with_spin_orbit_eV": 1.65, "magnetic_order": "antiferromagnetic", "kind_of_order_is_decided_in_this_method": false}, "notes_on_the_results": {"notes": ["The conduction bands are as low at the zone-boundary point k = (0.5, 0, 0), to within 0.01 eV.", "HSE06 with spin–orbit coupling isn't set up here for magnets. The change that the coupling makes in r²SCAN+U would leave a gap of 3.17 eV, but what it does to this partly filled shell there needn't hold in HSE06.", "The remaining notes are on the crystal's structure and ground state.", "The magnetic order is undecided, since the lowest states are too close to rank with confidence.", "The gap depends on the order: in r²SCAN+U and on the same k-points, another state, with a net moment of 4.0 μB per formula unit, has a gap that is 0.05 eV narrower.", "The ground state's band edges weren't searched for again with spin–orbit coupling, so its gap with that may be too wide."]}, "run_times": {"this_property": ["HSE06 single point with band energies, 2 runs (53 atoms, 18 k-points, bands at 6 k-points, spin-polarised): 24 min each on 32 vCPUs (AMD EPYC).", "PBEsol+U single point, 2 runs (53 atoms, 6 k-points, spin-polarised): 49 s to 5.8 min each on 4 vCPUs (AMD EPYC).", "PBEsol+U search for the lowest filling of the orbitals (53 atoms, 6 k-points, spin-polarised, light settings): 4.5 min on 4 vCPUs (AMD EPYC).", "Together these used 26 vCPU-hours."]}}